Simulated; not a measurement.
{"formula": "La6Bi2Te3Se", "space_group": "C2/m", "property": "relaxed structure and formation energy", "method": {"name": "r²SCAN+rVV10", "program": "dft"}, "notes": ["A learned potential took the relaxation's first steps, and DFT finished it. No distortion of lower symmetry was looked for, except any that an order of spins or orbitals brings, so the crystal may be unstable against one.", "The values with spin–orbit coupling rest on a further run, with no atom moved. All the others leave it out.", "The hull is built from a list of measured and predicted phases of these elements, in the same method. Most of those were relaxed by a learned potential and then loosely by DFT, which in a few left the potential's cell as it was.", "Without spin–orbit coupling, which lowers free atoms of Tl, Pb, Bi and Po, the cohesive energy is too high.", "The states at the Fermi level are averaged over about 0.1 eV.", "A label such as La1 counts that element's sites, in the structure's order.", "Our list of phases has no other structure of this formula, so none was compared."], "values": {"formation_energy_eV_per_atom": -1.734, "energy_above_hull_meV_per_atom": 18, "cohesive_energy_eV_per_atom": 5.12, "band_gap_eV": 0.0, "states_at_fermi_level_per_eV_per_atom": 0.43, "unenhanced_sommerfeld_coefficient_mJ_per_K2_per_mol_of_atoms": 1.02, "density_g_per_cm3": 7.04, "volume_Å3_per_atom": 33.69, "magnetic_order": "none", "formation_energy_with_spin_orbit_eV_per_atom": -1.726, "band_gap_with_spin_orbit_eV": 0.0, "states_at_fermi_level_with_spin_orbit_per_eV_per_atom": 0.44, "dimensions_of_bonding": 3, "is_polar": false, "nearest_neighbours_Å": {"La–Se": 3.05, "La–Te": 3.22, "La–Bi": 3.23}, "neighbours": {"La1": "1 Se at 3.05 Å, 2 Bi at 3.23 Å and 3 Te (2 at 3.24 and 1 at 3.33 Å) [LaSeTe₃, with angles of 85, 90, 95 and 180°]", "La2": "3 Te (1 at 3.22 and 2 at 3.23 Å) and 3 Bi (2 at 3.23 and 1 at 3.26 Å)", "La3": "2 Se at 3.10 Å, 1 Bi at 3.25 Å and 3 Te (1 at 3.28 and 2 at 3.36 Å)", "Bi": "6 La (4 at 3.23, 1 at 3.25 and 1 at 3.26 Å) [octahedron, angles 85 to 93°]", "Te1": "6 La (2 at 3.22 and 4 at 3.36 Å) [TeLa₆ octahedron, angles 85 to 95°]", "Te2": "6 La at 3.23 to 3.33 Å [TeLa₆ octahedron, angles 83 to 95°]", "Se": "6 La (2 at 3.05 and 4 at 3.10 Å) [SeLa₆ octahedron, angles 85 to 95°]"}, "lowest_mixture_of_other_formulas": [{"formula": "La2BiTe", "space_group": "I4_1/amd", "share_of_atoms": 0.667, "formation_energy_eV_per_atom": -1.598, "structure_is_from": "Alexandria"}, {"formula": "LaSe", "space_group": "Fm-3m", "share_of_atoms": 0.167, "formation_energy_eV_per_atom": -2.274, "structure_is_from": "the Materials Project"}, {"formula": "LaTe", "space_group": "Fm-3m", "share_of_atoms": 0.167, "formation_energy_eV_per_atom": -1.842, "structure_is_from": "the Materials Project"}], "energy_above_that_mixture_meV_per_atom": 18}, "structure": {"cell": {"a": 19.927, "b": 4.564, "c": 9.142, "beta": 103.47}, "sites": [["La", "4i", 0.1573, 0, 0.5782], ["La", "4i", 0.1664, 0, 0.0831], ["La", "4i", 0.4983, 0, 0.729], ["Bi", "4i", 0.3344, 0, 0.1674], ["Te", "2a", 0, 0, 0], ["Te", "4i", 0.3294, 0, 0.6644], ["Se", "2c", 0, 0, 0.5]], "relaxed_in": "r²SCAN+rVV10", "before_relaxation": {"source": "a calculated one from the Alexandria database", "space_group": "C2/m", "cell": {"a": 19.992, "b": 4.577, "c": 9.18, "beta": 103.35}, "sites": [["La", "4i", 0.1574, 0, 0.5774], ["La", "4i", 0.1662, 0, 0.0844], ["La", "4i", 0.4979, 0, 0.7294], ["Bi", "4i", 0.3345, 0, 0.1671], ["Te", "2a", 0, 0, 0], ["Te", "4i", 0.3292, 0, 0.6642], ["Se", "2c", 0, 0, 0.5]]}}, "notes_on_the_results": {"notes": ["Through its 3 Te and 1 Se, La1 shares edges with 5 La, and corners with 10 La (La–Se/Te–La 90 to 180°). Through its 3 Te, La2 shares edges with 3 La, and corners with 9 La (La–Te–La 90 to 180°). Through its 3 Te and 2 Se, La3 shares edges with 8 La, and corners with 9 La (La–Se/Te–La 90 to 180°). That count leaves out Bi.", "The formation energy is relative to double hcp La, rhombohedral Bi, trigonal Te and trigonal Se.", "No lower state came from starting with parallel or opposed spins."], "on_the_method": {"known_error": "On compounds with a large volume per atom in our tests, it missed measured formation enthalpies by 0.06 eV per atom and volumes by 1.7% on average. Its competing phases and elements may have used any of our builds. Put on one zero, their energies agreed within 0.13 meV per atom in nine of ten, but about one magnetic run in fifty ended in another state."}}, "run_times": {"relaxation_and_ground_state": ["The learned potential PET-MAD, first guess at the structure, which DFT may not use (12 atoms): 12 s on 4 vCPUs (AMD EPYC).", "r²SCAN+rVV10 single point (12 atoms, 24 k-points, spin-polarised): 23 s on 4 vCPUs (AMD EPYC).", "r²SCAN+rVV10 single point, 10 runs: from 10 s (12 atoms, 96 k-points, light settings) to 29 s (12 atoms, 96 k-points, spin-polarised, light settings) on 16 vCPUs (AMD EPYC), summing to 3.2 min.", "r²SCAN+rVV10 relaxation (12 atoms, 96 k-points, 4 steps): 21 s on 16 vCPUs (AMD EPYC).", "r²SCAN+rVV10 single point with band energies (12 atoms, 135 k-points, bands at 196 k-points): 29 s on 16 vCPUs (AMD EPYC).", "r²SCAN+rVV10 single point with density of states (12 atoms, 80 k-points, 640-point k-mesh for the density of states): 23 s on 16 vCPUs (AMD EPYC).", "r²SCAN+rVV10+SOC single point with density of states (12 atoms, 80 k-points, 640-point k-mesh for the density of states): 1.8 min on 16 vCPUs (AMD EPYC).", "Together these used 1.7 vCPU-hours."]}}